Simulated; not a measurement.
{"formula": "MgZn7O8", "space_group": "Cm", "property": "surface energy and band edges", "of": {"face": "(0 2 1)", "terminations": ["MgZn3O4, with Zn4O4 at 0.93 Å beneath it as cut", "Zn4O4, with MgZn3O4 at 0.94 Å beneath it as cut"]}, "method": {"name": "r²SCAN on a slab, with HSE06 for the band edges that are marked so", "program": "dft", "known_error": "In our tests on ten faces, ionisation energies were on average 0.4 eV off in HSE06 and 0.8 in r²SCAN, and up to 1.1 and 1.7 too low (MgO), and seven faces' affinities 0.3 and 0.4 eV off on average, and up to 0.9 and 1.2; the surface energy is untested."}, "notes": ["The band edges are the crystal's own, and leave out the face's states in the gap, which either side may hold.", "The cut breaks 10.4 Zn–O (1.97 to 1.98 Å) and 1.5 Mg–O (1.96 Å) bonds per nm², for the two new faces together.", "The slab's two sides differ, so its energy and stress are their means, and any pair of numbers is in the order of the terminations.", "The slab is bare and stoichiometric. A learned potential (PET-OMat) chose its cut and starting positions, from which r²SCAN relaxed it, with its middle held. A reconstruction may have been missed.", "The remaining notes are on the crystal's structure and ground state.", "The gap of an oxide of Zn, Cd, In or tetravalent Sn in r²SCAN is often half the real one."], "caution": "Some of these results are doubtful; see the notes after them.", "values": {"mean_surface_energy_J_per_m2": 1.16, "ionisation_energy_eV": [5.87, 6.26], "electron_affinity_eV": [4.33, 4.72], "ionisation_energy_hse06_eV": [6.71, 7.06], "electron_affinity_hse06_eV": [3.88, 4.24], "filled_surface_states_above_valence_top_eV": 0.3, "mean_tensile_surface_stress_averaged_over_directions_N_per_m": -1.3, "outer_atoms_move_out_from_slab_middle_A": [{"Zn": -0.33, "O": -0.02, "Mg": -0.17}, {"Zn": -0.33, "O": -0.03}]}, "structure": {"cell": {"a": 10.398, "b": 6.478, "c": 7.649, "beta": 132.82}, "sites": [["Mg", "2a", 0, 0, 0], ["Zn", "2a", 0.0854, 0, 0.6678], ["Zn", "2a", 0.5023, 0, 0.0019], ["Zn", "2a", 0.5832, 0, 0.6656], ["Zn", "4b", 0.2499, 0.2514, 0.4994], ["Zn", "4b", 0.3349, 0.2482, 0.167], ["O", "2a", 0.1894, 0, 0.9999], ["O", "2a", 0.2754, 0, 0.6672], ["O", "2a", 0.6926, 0, 0.0006], ["O", "2a", 0.775, 0, 0.6682], ["O", "4b", 0.0245, 0.2493, 0.166], ["O", "4b", 0.441, 0.2505, 0.5001]], "relaxed_in": "r²SCAN", "starting_structure": "an ordered model of a disordered alloy, made by putting other elements into a structure from the Materials Project or the Crystallography Open Database and relaxing it with the learned potential PET-OMat", "slab": {"atoms": 96, "thickness_A": 16.8, "surface_cell": {"a": 6.48, "b": 10.4, "gamma": 90.0}}}, "ground_state": {"method": "r²SCAN", "program": "dft", "energy_above_hull_meV_per_atom": 12, "magnetic_order": "none"}, "notes_on_the_results": {"notes": ["The surface stress isn't converged with thickness: a thinner slab gives -1.0 N/m."]}, "run_times": {"this_property": ["The learned potential PET-OMat, first guess at the structure, which DFT may not use (16 atoms): 9 s on 4 vCPUs (AMD EPYC).", "The learned potential PET-OMat, screening and relaxations of candidate slabs, 3 runs (at most 128 atoms): from 51 s (1 face) to 6.5 min (14 faces) on 16 vCPUs, summing to 8.2 min.", "r²SCAN single point, 12 runs (cell with vacuum): from 10 s (64 atoms, 4 k-points) to 60 s (96 atoms, 9 k-points) on 16 vCPUs (AMD EPYC), summing to 5.7 min.", "r²SCAN single point, 7 runs: from 7 s (32 atoms, 4 k-points, cell with vacuum) to 35 s (32 atoms, 16 k-points, cell with vacuum) on 4 vCPUs (AMD EPYC), summing to 1.8 min.", "r²SCAN relaxation in a fixed cell, 8 runs (cell with vacuum): from 14 s (32 atoms, 9 k-points, 4 steps) to 80 s (96 atoms, 9 k-points, 4 steps) on 16 vCPUs (AMD EPYC), summing to 4.6 min.", "r²SCAN single point with band energies, 4 runs (cell with vacuum): from 19 s (48 atoms, 16 k-points, bands at 13 k-points) to 2.1 min (96 atoms, 9 k-points, bands at 20 k-points) on 16 vCPUs (AMD EPYC), summing to 4.7 min.", "r²SCAN single point with band energies, 2 runs (16 atoms, bands at 1 k-point): 7 s (45 k-points) and 8 s (32 k-points) on 4 vCPUs (AMD EPYC).", "HSE06 single point (16 atoms, 45 k-points): 15 s on 16 vCPUs (AMD EPYC).", "HSE06 single point, 4 runs (4 k-points, cell with vacuum): from 1.9 min (32 atoms) to 20 min (64 atoms) on 16 vCPUs (AMD EPYC), summing to 42 min.", "Together these used 17 vCPU-hours.", "These runs were for 4 cuts of its faces together."]}}